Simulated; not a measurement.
{"formula": "KSF5", "space_group": "Cc", "property": "Bader charges", "method": {"name": "r²SCAN, with Bader's analysis of the density", "program": "our DFT code", "known_error": "In our tests on over 100 crystals, our DFT code's and VASP's mean charges of an element differed by 0.01 e in the median, and by about 0.3 e at most, in perchlorates, where our DFT code's match a calculation with all the electrons."}, "notes": ["A Bader charge is not an oxidation state: in a salt it's usually smaller, and in an alloy it also counts how the atoms share the space.", "Our own script averages the atoms' charges, and gives any maximum of the density on a bond between two like atoms of a non-metal or metalloid to those atoms.", "The remaining notes are on the crystal's structure and ground state.", "The gap of a halide in r²SCAN is typically 25 to 35% too narrow, by our tests."], "caution": "The crystal's structure or ground state is in some doubt; see the notes after the results.", "structure": {"cell": {"a": 8.011, "b": 6.029, "c": 9.327, "beta": 106.54}, "sites": [["K", "4a", 0, 0.0479, 0], ["S", "4a", 0.0089, 0.4971, 0.2424], ["F", "4a", 0.0818, 0.2296, 0.299], ["F", "4a", 0.1734, 0.3912, 0.8914], ["F", "4a", 0.3237, 0.1208, 0.6171], ["F", "4a", 0.402, 0.0214, 0.8614], ["F", "4a", 0.4157, 0.263, 0.2055]], "relaxed_in": "r²SCAN", "starting_structure": "a calculated one from the Alexandria database"}, "values": {"mean_charges_e": {"K": 0.93, "S": 2.39, "F": -0.66}, "mean_basin_volumes_Å3": {"K": 20.0, "S": 11.1, "F": 15.2}}, "ground_state": {"method": "r²SCAN", "program": "our DFT code", "energy_above_hull_meV_per_atom": 9, "magnetic_order": "none"}, "notes_on_the_results": {"notes": ["The remaining notes are on the crystal's structure and ground state.", "The crystal lies 9 meV per atom above another structure of this formula, one built by analogy with a form of RbSF₅, in space group Pnma."]}, "run_times": {"this_property": ["Our DFT code, r²SCAN single point with Bader charges (14 atoms, 192 k-points): 45 s on 4 vCPUs (Intel Xeon)."]}}